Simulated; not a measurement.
{"formula": "ZnV2O6", "space_group": "Pbcn", "property": "point defect", "of": {"defect": "V vacancy"}, "method": {"name": "r²SCAN supercell at one k-point, searched from several starting structures in PBEsol, corrected for its size, and set against HSE06's band edges", "program": "VASP 6.6.1, with our DFT code for the band edges and the permittivity, our DFT code for the search for higher spins, and pydefect 0.10.1 for the correction", "known_error": "This sort of defect wasn't checked systematically, but donors' levels deeper than 0.1 eV were 0.4 eV from measured ones on average, and anion vacancies' 0.6 eV; formation energies were 0.5 eV off for Schottky and Frenkel pairs, nearly all in halides, and a like calculation of neutral oxygen vacancies was 0.8 eV off."}, "notes": ["Charges from +1 to −5 were calculated, in a supercell of 144 atoms whose images lie 11.1 Å apart. There, at one mean-value k-point, away from Γ, VASP relaxed 69 defect structures with PBEsol, and then, with r²SCAN, the best at each charge that the defect held. A relaxation stops, often at its first step in the second functional, once it is predicted to gain under 4 meV more in the first or 8 meV in the second, and that gain is counted. One that runs out of steps may have up to 50 meV left. The size correction (after Kumagai and Oba) uses a static permittivity of 22 to 34 by axis.", "O₂ is taken as no richer than at 1000 K and 1 bar, and all else is at 0 K.", "The remaining notes are on the crystal's structure and ground state.", "In our tests on thirteen oxides of pentavalent V, the gap in r²SCAN was from 13% narrower than the measured one to 30% wider, and more often wider."], "caution": "Some of these results are doubtful; see the notes after them.", "structure": {"cell": {"a": 13.515, "b": 5.589, "c": 4.778}, "sites": [["Zn", "4c", 0, 0.188, 0.25], ["V", "8d", 0.1627, 0.3158, 0.7464], ["O", "8d", 0.0837, 0.1247, 0.5988], ["O", "8d", 0.0984, 0.3997, 0.0516], ["O", "8d", 0.2467, 0.3644, 0.4046]], "relaxed_in": "r²SCAN", "starting_structure": "a calculated one from the Materials Cloud three-dimensional crystals database, as copied in the data set Massive Atomic Diversity"}, "values": {"host_band_gap_eV": 3.51, "stable_charges": null, "transition_levels": [{"charges": "+1/0", "above_valence_band_eV": null, "below_conduction_band_eV": null}, {"charges": "0/-1", "above_valence_band_eV": 2.05, "below_conduction_band_eV": 1.46}, {"charges": "-1/-2", "above_valence_band_eV": 2.31, "below_conduction_band_eV": 1.2}, {"charges": "-2/-3", "above_valence_band_eV": null, "below_conduction_band_eV": null}, {"charges": "-3/-4", "above_valence_band_eV": null, "below_conduction_band_eV": null}, {"charges": "-4/-5", "above_valence_band_eV": null, "below_conduction_band_eV": null}], "formation_energy_with_fermi_level_at_valence_band_top_eV": {"+1": null, "0": 5.71, "-1": 7.76, "-2": 10.07, "-3": null, "-4": null, "-5": null}, "formation_energy_with_fermi_level_in_mid_gap_eV": 5.71, "growth_for_these_energies": {"favours_the_defect": "most", "chemical_potentials_from_elements_at_0_K_eV": {"V": -5.92}, "in_equilibrium_with": ["the phases into which the crystal would decompose, in its place", "O₂ gas at 1000 K and 1 bar", "solid V₂O₅ from our own calculations"]}, "opposite_growth": {"chemical_potentials_from_elements_at_0_K_eV": {"V": -5.16}, "in_equilibrium_with": ["the phases into which the crystal would decompose, in its place", "solid V₂O₅ from our own calculations", "solid V₆O₁₃ from the Materials Project"], "adds_to_formation_energy_eV": 0.76}, "unpaired_electrons": {"+1": null, "0": 1, "-1": 0, "-2": 1, "-3": 0, "-4": null, "-5": null}}, "ground_state": {"method": "r²SCAN", "program": "our DFT code", "energy_above_hull_meV_per_atom": 11, "magnetic_order": "none"}, "notes_on_the_results": {"notes": ["Aligned by the mean electrostatic potential, HSE06's valence-band top lies 0.64 eV below r²SCAN's, and its conduction-band bottom 0.45 eV above r²SCAN's, whose gap is 2.41 eV with the supercell's settings. Unless it is said below, a deep level stays put while those edges move, so its depth changes by that edge's shift.", "It isn't clear whether one of its orbitals shifts with a band edge from r²SCAN to HSE06, which leaves its donor level (between 2.73 and 3.37 eV below the conduction-band bottom) unsettled.", "At a charge of −5, its 4 nearest O (at first 1.67 to 2.01 Å away) move about 0.2 Å outwards. At a charge of −4, with one unpaired electron and 87% of the atoms' spin on one O, its 4 nearest O (at first 1.67 to 2.01 Å away) move about 0.2 Å outwards. At a charge of −2, with one unpaired electron and 84% of the atoms' spin on two O, one O atom nearby moves 1.2 Å, and then has 1 O at 1.32 Å. At a charge of −1, one O atom nearby moves 1.8 Å, into the empty site, and then has 2 O at 1.41 to 1.48 Å. At a charge of 0, with one unpaired electron and 75% of the atoms' spin on two O, one O atom nearby moves 1.7 Å, into the empty site, and then has 2 O at 1.34 to 1.37 Å.", "These energies put the crystal 11 meV per atom above its competing phases of other formulas, which is within the functional's error, so it is taken as level with them, which narrows the chemical potentials' range or fixes them.", "Where a closed shell's last filled and first empty orbitals lay close in energy and were at least partly localised, our DFT code relaxed it in r²SCAN both without spin and as a triplet. For the charge of +1, where they lay 0.30 eV apart, the triplet was then relaxed in VASP too, and there it lies 0.07 eV lower than the closed shell, and so takes its place. So the spin at +1 is unsure in r²SCAN. For the charge of −5, where they lay 0.43 eV apart, the triplet lies 0.22 eV higher than the closed shell once the spread carriers have moved with the band edges (0.23 eV lower before). So the spin at −5 is unsure in r²SCAN. No state with opposed spins and no net moment was sought.", "For the charge of −5 the higher spin is passed over only for how its spread carriers are counted. With the true, wider gap the defect might hold them otherwise than in r²SCAN, and that spin might then be the lower. So the energy at a charge of −5 turns on that, and isn't settled. That leaves the list of stable charges and the level (−4/−5) unsettled.", "At a charge of −3 or above, the vacancy's holes can bond the anions around it in many ways. So further starting structures brought those anions together, or moved one towards the empty site. The most promising new structures, if any, were also relaxed in r²SCAN, and count where it finds them clearly lower. A still lower one isn't ruled out. At a charge of −5 the correction for the cell's size is 2.0 eV. It takes the charge as a point, and hasn't been tested here at so high a charge, so what rests on that state is less sure than usual.", "The closed shell at a charge of −3 came out unstable beside a stable open one, from whose structure it wasn't started. So a lower form or spin of it may have been missed, and its energy and levels aren't settled.", "The size correction reaches 2.0 eV, so the energy at a charge of −5 is less sure. By this method, the last electron at a charge of −5 is bound hardly more deeply, if at all, than one that traps itself in the perfect crystal, which gains 0.35 eV with its self-interaction avoided. So it may belong or pass to the host, and that charge may not be stable. Its structure at a charge of +1 and −3 isn't described here, and may differ by bonds that are broken or made. Only the nearest neighbours are listed, so longer bonds may be left out. In such a compound of V, HSE06's gap may be too wide as well as too narrow, and the levels' depths err with it. The edges' error also passes into the formation energies of charged states, and of those with a shallow or localised carrier.", "Separate calculations, on this crystal or similar ones, suggest that, at a charge of −4 or −5, the vacancy may have a lower structure than this search found, in which an atom of another element has left its own site for the empty one. So the values that this is estimated to change most aren't given, and others may be off by some tenths of an eV. The other values and notes are for the structures that were found, which may persist behind a barrier that wasn't calculated.", "At some charges this defect may be lower with a carrier that traps itself beside it, since such a trap wasn't sought at every charge. So the values that this is likeliest to change aren't given, and the others are for the structures that were found.", "The remaining notes are on the crystal's structure and ground state.", "Another structure of this formula, one from the Materials Project in space group C2/m, lies 6 meV per atom below the crystal."]}, "run_times": {"this_property": ["Our DFT code, r²SCAN single point (36 atoms, 24 k-points): 17 s on 4 vCPUs (AMD EPYC).", "Our DFT code, HSE06 single point with band energies (36 atoms, 24 k-points, bands at 6 k-points): 4.4 min on 16 vCPUs (AMD EPYC).", "Our DFT code, r²SCAN single point with band energies (36 atoms, 64 k-points, bands at 4 k-points): 8 s on 16 vCPUs (AMD EPYC).", "Our DFT code, r²SCAN DFPT Γ-point phonons, permittivity and Born charges with their ground state (36 atoms, 40 k-points, further k-points of its own for the field's response): 1.8 min on 16 vCPUs (AMD EPYC).", "pydefect, finite-size charge corrections, 92 runs: 2 to 8 s each on 4 vCPUs, summing to 5.0 min.", "Our DFT code, r²SCAN relaxation of a supercell's atoms, to compare its spins, 2 runs (143 atoms, 1 k-point, 5 steps): 7.7 to 8.1 min each on 4 vCPUs (Intel Xeon).", "Our DFT code, r²SCAN relaxation of a supercell's atoms, to compare its spins, 2 runs (143 atoms, 1 k-point, spin-polarised): 6.5 min (8 steps) and 7.5 min (13 steps) on 16 vCPUs (Intel Xeon).", "Its runs, timed or not, include those on the perfect crystal, and any on an element, but not those behind its hull of competing phases."]}}